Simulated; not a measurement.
{"formula": "CdC6O4Cl2·3H2O", "space_group": "C2/c", "property": "surface energy and band edges", "of": {"face": "(0 1 1)", "termination": "O (out of OH), with H (out of OH) at 0.24 Å and Cl at 0.72 Å beneath it as cut"}, "method": {"name": "r²SCAN+rVV10 on a slab, with HSE06 for the band edges that are marked so", "program": "dft", "known_error": "In our tests on ten faces, ionisation energies were on average 0.4 eV off in HSE06 and 0.8 in r²SCAN, and up to 1.1 and 1.7 too low (MgO), and seven faces' affinities 0.3 and 0.4 eV off on average, and up to 0.9 and 1.2; the surface energy is untested."}, "notes": ["The band edges are the crystal's own, and leave out the face's states in the gap.", "Layers, chains or molecules can stay where the learned potential left them, with forces under the limit, so the outer atoms' moves are unsure.", "The cut isn't flat, but goes round some atoms.", "The cut breaks 4.2 Cd–O (2.29 to 2.31 Å) bonds per nm², besides 4.2 H···O (1.79 to 2.09 Å) hydrogen bonds, for the two new faces together.", "The slab is bare and stoichiometric. A learned potential (PET-OMat) chose its cut and starting positions, from which r²SCAN+rVV10 relaxed it, with its middle held. A reconstruction may have been missed.", "The remaining notes are on the crystal's structure and ground state.", "The gap of an oxide of Zn, Cd, In or tetravalent Sn in r²SCAN+rVV10 is often half the real one."], "values": {"surface_energy_J_per_m2": 0.46, "ionisation_energy_eV": 6.58, "electron_affinity_eV": 5.22, "ionisation_energy_hse06_eV": 7.02, "electron_affinity_hse06_eV": 4.91, "gap_at_face_eV": 0.57, "filled_surface_states_above_valence_top_eV": 0.79, "tensile_surface_stress_averaged_over_directions_N_per_m": 0.1, "outer_atoms_move_out_from_slab_middle_A": {"O": -0.08}}, "structure": {"cell": {"a": 4.727, "b": 14.462, "c": 14.026, "beta": 91.37}, "sites": [["Cd", "4e", 0, 0.1089, 0.25], ["H", "8f", 0.1244, 0.2004, 0.7896], ["H", "8f", 0.1015, 0.4981, 0.8552], ["H", "8f", 0.1839, 0.0706, 0.6929], ["C", "8f", 0.0369, 0.3197, 0.4813], ["C", "8f", 0.0624, 0.2462, 0.4178], ["C", "8f", 0.2006, 0.325, 0.5655], ["O", "4e", 0, 0.8386, 0.25], ["O", "8f", 0.0995, 0.2331, 0.1533], ["O", "8f", 0.1644, 0.3837, 0.6298], ["O", "8f", 0.2155, -0.0065, 0.173], ["Cl", "8f", 0.2239, 0.4014, 0.0405]], "relaxed_in": "r²SCAN+rVV10", "starting_structure": "a measured one from the Crystallography Open Database", "slab": {"atoms": 176, "thickness_A": 20.1, "surface_cell": {"a": 4.73, "b": 20.62, "gamma": 102.3}}}, "ground_state": {"method": "r²SCAN+rVV10", "program": "dft", "energy_above_hull_meV_per_atom": 218, "magnetic_order": "none"}, "notes_on_the_results": {"notes": ["The remaining notes are on the crystal's structure and ground state.", "Its volume ends 5% smaller than in the measured structure from which it began. The calculation leaves out thermal and zero-point expansion."]}, "run_times": {"this_property": ["The learned potential PET-OMat, first guess at the structure, which DFT may not use (44 atoms): 11 s on 4 vCPUs (Intel Xeon).", "The learned potential PET-OMat, screening and relaxations of candidate slabs, 7 runs: from 8 s (at most 128 atoms) to 21 min (at most 200 atoms, 10 faces) on 16 vCPUs, summing to 61 min.", "r²SCAN+rVV10 relaxation in a fixed cell, 7 runs (cell with vacuum): from 89 s (88 atoms, 8 k-points, 10 steps) to 7.5 min (176 atoms, 10 k-points, 11 steps) on 16 vCPUs, summing to 19 min.", "r²SCAN+rVV10 single point, 16 runs: from 9 s (44 atoms, 36 k-points) to 17 min (220 atoms, 32 k-points, cell with vacuum) on 16 vCPUs, summing to 33 min.", "r²SCAN+rVV10 single point with band energies, 5 runs: from 8 s (44 atoms, 20 k-points, bands at 1 k-point) to 5.5 min (132 atoms, 10 k-points, bands at 22 k-points, cell with vacuum) on 16 vCPUs (Intel Xeon), summing to 13 min.", "HSE06 single point with band energies (44 atoms, 45 k-points, bands at 4 k-points): 89 s on 32 vCPUs (Intel Xeon).", "HSE06 single point, 2 runs (cell with vacuum): 3.0 min (132 atoms, 4 k-points) and 3.0 min (88 atoms, 3 k-points) on 16 vCPUs.", "Together these used 36 vCPU-hours.", "These runs were for 5 cuts of its faces together."]}}